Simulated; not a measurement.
{"subject": "a clean grain boundary", "material": "Rh (fcc)", "boundary": "Σ57 (227)[1-10] symmetric tilt boundary", "method": "Plane-wave PAW DFT in our DFT code, at 0 K, without vibrations or spin–orbit coupling. The cell is a periodic bicrystal of 126 atoms, with two equivalent boundaries about 16 Å apart. r²SCAN relaxed its atoms (to 0.01 eV/Å, from a shaken start in place of the program's test for saddles) and its third vector, with the other two held at r²SCAN's bulk lattice. The boundary's energy is the bicrystal's excess over the perfect crystal, on the same k-points in the plane. The work of separation is the energy to part one boundary into two faces in the same repeat, so it has no plastic work and no larger reconstruction. The faces are as the cut leaves them, and may keep part of the boundary. r²SCAN relaxed the faces on a coarser mesh, and their energy is on the bicrystal's. The values in PBEsol and RPBE are single points on r²SCAN's structures, scaled evenly to each method's own bulk volume. The bicrystal's mesh has 64 k-points, a Gaussian smearing of 0.15 eV is extrapolated to none, and the smooth cutoff's middle is 450 eV in r²SCAN, 450 eV in PBEsol and 450 eV in RPBE. The search for lower electronic states was on for these energies.", "search": "Potentials only proposed the structures. 3,126 trials, many with annealing, varied the grains' slide and the boundary's number of atoms, in one coincidence cell alone. Most ran on the learned potential NEP89, and the learned potential PET-MAD ranked the best. The first two searches, which were independent, ended on the same energy. r²SCAN relaxed 4 candidates, and this is the lowest that ended soundly, or the simplest within 0.003 J/m² plus 0.7% of it. The cut is the weakest that the potential found among 83 flat and wavy ones, with the two weakest compared in r²SCAN.", "lab_check": "This sort missed its lab check, of clean boundaries in metals. The median of three of our higher-energy boundaries stood for a polycrystal. The energies were measured hot, and ours are at 0 K. Works of separation are unchecked.", "our_tests": "These are of samples from all our crystals. Of 62 boundaries searched again, about three times as long and from other seeds, 4 fell by 3 to 5% in energy and no other by over 1%. In 30, grains 1.7 times as thick changed the energy by 1.3% on average (at most 6.5%), and the excess volume by 0.03 Å (10% of its mean). Relaxing 13 again, with no symmetry and the program's own tolerances and test for saddles, left 12 within 0.5%, while one grain of the other transformed. On six, VASP's r²SCAN was within 3% of our DFT code's in the work of separation, and in the energy within 4%, or 0.003 J/m² for a twin of 0.02.", "geometry": {"relation": "The upper grain is the lower one turned by 180° about the boundary's normal.", "disorientation_deg": 44.0, "lower_grain's_directions": {"x": "[1-10]", "y": "[77-4]"}, "r²SCAN_lattice_constants_A": [3.801, 3.801, 3.801], "in_series": ["symmetric tilt about [1-10], at 44.0° (the tilt angle, which is 0° on (001))"]}, "boundary_energy_J_m2": {"r²SCAN": 1.181, "PBEsol": 1.278, "RPBE": 1.05}, "work_of_separation_J_m2": {"r²SCAN": 4.62, "PBEsol": 5.05, "RPBE": 3.73}, "agreement": "The methods agree on the sign of the boundary's energy, and span 19% of r²SCAN's value. The methods agree on the sign of the work of separation, and span 29% of r²SCAN's value.", "r²SCAN_plain_faces": {"about": "r²SCAN relaxed the perfect crystal's slab, 14 Å thick or more and in its smallest repeat, at the flat cut on this plane that the potential found weakest. Where the grains' planes differ, it's the mean of their two slabs. The work to those faces is the work of that cleaving less the boundary's energy.", "work_of_cleaving_the_perfect_crystal_J_m2": 5.43, "work_of_separation_to_those_faces_J_m2": 4.25}, "r²SCAN_form": {"about": "A bond joins atoms within 3.24 Å. An atom is disturbed if its nearest shells, of twelve or more atoms, lie, as a root mean square, over a tenth of the shortest bond from their places in either grain. A hole's radius is the distance from its middle to the nearest nucleus. Counts are for one boundary.", "excess_volume_A3_per_A2": 0.2, "repeat_in_coincidence_cells": 1, "repeat's_area_A2": 54.5, "the_boundary's_plane_is": "a glide plane", "disturbed_atoms_per_nm2": 47.7, "net_bonds_missing_per_nm2": 14.7, "bonds_cut_in_separation_per_nm2": 55.0, "shortest_distances_A": {"bicrystal": {"Rh–Rh": 2.53}, "bulk": {"Rh–Rh": 2.69}}, "roomiest_hole's_radius_A": {"bicrystal": 2.11, "bulk": 1.9}}, "r²SCAN_sites": {"about": "The 12 most disturbed of the boundary's unlike sites, and then the bulk's.", "columns": ["element", "height_over_the_boundary_A", "in_each_repeat", "bonds", "shortest_bond_A", "mean_bond_A", "voronoi_volume_A3", "bader_charge_e"], "rows": [["Rh", 0.37, 2, 11, 2.55, 2.7, 14.5, -0.01], ["Rh", 2.14, 2, 11, 2.53, 2.66, 13.9, 0.0], ["Rh", 1.03, 2, 11, 2.62, 2.7, 14.6, 0.01], ["Rh", 2.09, 2, 12, 2.62, 2.72, 14.3, 0.0], ["Rh", 1.77, 2, 12, 2.63, 2.68, 13.6, -0.02], ["Rh", 0.77, 2, 12, 2.59, 2.68, 13.7, 0.0], ["Rh", 0.49, 2, 12, 2.63, 2.69, 13.8, 0.0], ["Rh", 3.41, 2, 12, 2.64, 2.67, 13.5, -0.01], ["Rh", 3.35, 2, 11, 2.69, 2.72, 14.9, 0.01], ["Rh", 3.03, 2, 11, 2.62, 2.67, 14.2, 0.0], ["Rh", 4.67, 2, 11, 2.53, 2.65, 13.8, 0.0], ["Rh", 0.16, 2, 11, 2.55, 2.63, 13.4, -0.03], ["Rh", "bulk", null, 12, 2.69, 2.69, 13.7, 0.0]]}, "r²SCAN_other_forms": [{"repeat_in_coincidence_cells": 1, "boundary_energy_J_m2": 1.173, "excess_volume_A3_per_A2": 0.23}, {"repeat_in_coincidence_cells": 1, "boundary_energy_J_m2": 1.204, "excess_volume_A3_per_A2": 0.19}], "r²SCAN_structure": {"about": "The relaxed bicrystal, in Cartesian Å. One boundary lies at z = 16.05, and the other at about 0.", "cell": [[2.687, 0.0, 0.0], [0.0, 20.29, 0.0], [0.0, 0.0, 32.107]], "atoms": ["Rh 0.00 10.81 0.16", "Rh 1.34 2.76 0.37", "Rh 1.34 6.44 0.49", "Rh 0.00 18.54 0.77", "Rh 0.00 14.67 1.03", "Rh 1.34 8.98 1.48", "Rh 0.00 4.58 1.77", "Rh 1.34 0.22 2.09", "Rh 1.34 16.64 2.14", "Rh 1.34 11.74 2.28", "Rh 0.00 7.09 2.74", "Rh 1.34 2.67 3.03", "Rh 1.34 14.22 3.35", "Rh 0.00 18.58 3.41", "Rh 0.00 9.72 3.63", "Rh 1.34 5.18 4.03", "Rh 0.00 0.78 4.34", "Rh 0.00 12.23 4.58", "Rh 1.34 16.66 4.67", "Rh 1.34 7.75 4.94", "Rh 0.00 3.26 5.30", "Rh 1.34 19.15 5.64", "Rh 0.00 14.67 5.70", "Rh 1.34 10.26 5.89", "Rh 0.00 5.78 6.25", "Rh 1.34 1.32 6.60", "Rh 0.00 17.19 6.88", "Rh 1.34 12.72 6.91", "Rh 0.00 8.29 7.19", "Rh 1.34 3.82 7.55", "Rh 0.00 19.67 7.89", "Rh 1.34 15.22 8.03", "Rh 0.00 10.76 8.16", "Rh 1.34 6.33 8.51", "Rh 0.00 1.86 8.86", "Rh 1.34 17.72 9.14", "Rh 0.00 13.25 9.17", "Rh 1.34 8.82 9.45", "Rh 0.00 4.36 9.80", "Rh 1.34 20.18 10.16", "Rh 0.00 15.77 10.35", "Rh 1.34 11.29 10.41", "Rh 0.00 6.89 10.76", "Rh 1.34 2.39 11.11", "Rh 1.34 13.78 11.38", "Rh 0.00 18.21 11.47", "Rh 0.00 9.36 11.72", "Rh 1.34 4.96 12.02", "Rh 0.00 0.42 12.42", "Rh 0.00 11.85 12.64", "Rh 1.34 16.21 12.70", "Rh 1.34 7.48 13.02", "Rh 0.00 3.06 13.31", "Rh 1.34 18.69 13.77", "Rh 1.34 13.80 13.91", "Rh 1.34 9.92 13.97", "Rh 0.00 5.56 14.28", "Rh 1.34 1.17 14.58", "Rh 0.00 15.76 15.02", "Rh 0.00 11.90 15.28", "Rh 1.34 3.71 15.57", "Rh 1.34 7.38 15.68", "Rh 0.00 19.63 15.89", "Rh 0.00 9.48 16.22", "Rh 1.34 17.53 16.42", "Rh 1.34 13.85 16.54", "Rh 0.00 1.75 16.83", "Rh 0.00 5.62 17.08", "Rh 1.34 11.31 17.53", "Rh 0.00 15.71 17.82", "Rh 1.34 20.06 18.14", "Rh 1.34 3.65 18.19", "Rh 1.34 8.55 18.34", "Rh 0.00 13.20 18.79", "Rh 1.34 17.62 19.09", "Rh 1.34 6.07 19.40", "Rh 0.00 1.71 19.47", "Rh 0.00 10.57 19.69", "Rh 1.34 15.11 20.08", "Rh 0.00 19.51 20.39", "Rh 0.00 8.06 20.63", "Rh 1.34 3.63 20.72", "Rh 1.34 12.54 20.99", "Rh 0.00 17.03 21.35", "Rh 1.34 1.14 21.70", "Rh 0.00 5.62 21.76", "Rh 1.34 10.03 21.94", "Rh 0.00 14.51 22.31", "Rh 1.34 18.96 22.66", "Rh 0.00 3.10 22.94", "Rh 1.34 7.57 22.96", "Rh 0.00 12.00 23.25", "Rh 1.34 16.47 23.60", "Rh 0.00 0.62 23.94", "Rh 1.34 5.07 24.08", "Rh 0.00 9.53 24.22", "Rh 1.34 13.96 24.56", "Rh 0.00 18.43 24.91", "Rh 1.34 2.57 25.20", "Rh 0.00 7.04 25.22", "Rh 1.34 11.47 25.50", "Rh 0.00 15.93 25.85", "Rh 1.34 0.11 26.22", "Rh 0.00 4.52 26.40", "Rh 1.34 9.00 26.46", "Rh 0.00 13.40 26.81", "Rh 1.34 17.90 27.17", "Rh 1.34 6.51 27.44", "Rh 0.00 2.08 27.53", "Rh 0.00 10.93 27.77", "Rh 1.34 15.33 28.08", "Rh 0.00 19.87 28.47", "Rh 0.00 8.44 28.69", "Rh 1.34 4.08 28.76", "Rh 1.34 12.81 29.07", "Rh 0.00 17.23 29.37", "Rh 1.34 1.59 29.82", "Rh 1.34 6.49 29.97", "Rh 1.34 10.37 30.02", "Rh 0.00 14.73 30.34", "Rh 1.34 19.12 30.63", "Rh 0.00 4.53 31.07", "Rh 0.00 8.39 31.33", "Rh 1.34 16.58 31.62", "Rh 1.34 12.91 31.74", "Rh 0.00 0.66 31.94"]}, "notes_on_the_results": {"doubts": ["In r²SCAN the cleaved cell is spin-polarised."]}, "run_times": ["search for the boundary's low forms, on the learned potential NEP89 (in LAMMPS) and the learned potential PET-MAD, 2 runs: 1,484 to 1,548 s each on 16 vCPUs (AMD EPYC).", "r²SCAN relaxation of the bulk, in our DFT code (1 atoms): 15 s on 16 vCPUs (AMD EPYC).", "r²SCAN relaxation of one form of the boundary, with single points of it and of the perfect crystal, in our DFT code, 4 runs (126 atoms): 419 to 1,604 s each on 16 vCPUs (AMD EPYC, Intel Xeon).", "r²SCAN single points of the bicrystal and the perfect crystal, in our DFT code (126 atoms): 1,101 s on 32 vCPUs (AMD EPYC).", "search for the weakest cut, on the learned potential PET-MAD (126 atoms): 119 s on 16 vCPUs (AMD EPYC).", "r²SCAN relaxation and single point of the cleaved cell, in our DFT code, 2 runs (126 atoms): 8,144 to 18,140 s each on 32 vCPUs (AMD EPYC, Intel Xeon).", "PBEsol relaxation of the bulk, in our DFT code (1 atoms): 12 s on 16 vCPUs (AMD EPYC).", "PBEsol single points of the bicrystal and the perfect crystal, in our DFT code (126 atoms): 692 s on 16 vCPUs (AMD EPYC).", "PBEsol single point of the cleaved cell, in our DFT code (126 atoms): 38 s on one H100.", "RPBE relaxation of the bulk, in our DFT code (1 atoms): 13 s on 16 vCPUs (AMD EPYC).", "RPBE single points of the bicrystal and the perfect crystal, in our DFT code (126 atoms): 637 s on 16 vCPUs (AMD EPYC).", "RPBE single point of the cleaved cell, in our DFT code (126 atoms): 44 s on one H100.", "r²SCAN single points of the bicrystal and the perfect crystal, in our DFT code, 2 runs (126 atoms): 113 to 166 s each on one H100.", "search for the perfect crystal's weakest flat cut, on the learned potential PET-MAD (56 atoms): 26 s on 8 vCPUs (Intel Xeon).", "r²SCAN relaxation and single point of the cleaved cell, in our DFT code (56 atoms): 2,328 s on 16 vCPUs (AMD EPYC 9755)."]}